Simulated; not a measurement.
{"fragment": "Sc(acac)2", "formula": "ScC10H14O4", "abbreviations": {"acac": "acetylacetonate, C5H7O2"}, "face": "Al₃Sc(111)", "about": "Part of a network of reactions for the thermal atomic layer deposition of Al3Sc on itself. The slab was cut from the crystal at rev-vdW-DF2's lattice (a = 4.094 Å), and is 7.3 Å thick, with its lowest 50% of atoms held and Al and Sc outermost. In rev-vdW-DF2 it had the lowest surface energy of 9 endings of 5 low-index faces that aren't polar, each in its smallest cell, at chemical potentials midway between those of the film's equilibria with its two neighbouring solids. In rev-vdW-DF2's tests of this slab with Cl, CO and an adatom, a finer k-mesh than the energies' moved an energy of adsorption by up to 0.03 eV (2.3%), a wider cell (where the site was the same) by 0.04 eV (2.8%), and more held layers by 0.11 eV (7.6%), where the percentages are of those energies' mean size.", "method": "Plane-wave PAW DFT. rev-vdW-DF2 made the structures and vibrations, from starts that learned potentials proposed, and r²SCAN+rVV10, optB88-vdW and RPBE are single points on those structures. optB88-vdW is close kin to rev-vdW-DF2, so their agreement shows little, and RPBE has no dispersion, so it binds large fragments too weakly. A star marks what is adsorbed. Each fragment is alone in its cell on a clean face, where a film that grows is crowded and rough. Energies are electronic, with no zero-point energy unless they say so. The slab is Al84Sc28, with its lowest 56 atoms held, in a cell of 2.03 nm² by 27.5 Å, with a dipole correction. Its k-mesh is 2×2 shifted for structures and 2×2 shifted for energies, which are extrapolated from a Gaussian smearing of 0.2 eV. Each energy had a search for lower electronic states. rev-vdW-DF2's also tested for a magnet, and the other methods have spin only where it found one. Free molecules and solids were relaxed in rev-vdW-DF2 too, in cells and meshes of their own, and each method has one cutoff for them and the slab. Atoms count as bonded within 1.22 times the sum of their covalent radii plus 0.1 Å, and hollows of different stacking aren't told apart. Wavenumbers are with the slab held still, so by the reduced mass the stretch of a bond to one of its atoms is too low, by up to about half where that atom is much the lighter.", "search": "The learned potential PET-MAD relaxed 112 starts, which were made by docking it at random sites. It then tried 96 changes to the lowest. Another learned potential relaxed 144 more starts. DFT relaxed 4 of the proposed structures.", "known_errors": ["Against 9 binding energies of H, O and small molecules on Ru, Rh and Ir, derived from measurements, the mean absolute error was 0.33 eV (29% of the mean size) in rev-vdW-DF2, 0.49 (43%) in r²SCAN+rVV10, 0.33 (29%) in optB88-vdW and 0.29 (25%) in RPBE. In rev-vdW-DF2, all of them were too strong. RPBE's error is mostly that of NH₃ and two alkanes, which it binds too weakly or not at all. In rev-vdW-DF2, 7 differences between them of over 0.2 eV (0.61 on average) were 25% off, and 100% had the right sign. So rev-vdW-DF2 missed our pass mark (0.2 eV and 25%, with differences under 50% off and 85% right in sign). Trends between faces are barely tested. No measured case had a halogen, a precursor or a large ligand, or was on Mo or a compound.", "In all 26 whole reactions that were checked against tabulated enthalpies (of metal halides, carbonyls and RuO₄), all four methods put the way from the gaseous precursor to the film too far uphill, by a mean 1.6 to 1.9 eV a molecule (47% to 57% of the mean size). Their spread doesn't show this error, and how it's shared among the steps is unknown.", "A random 75 early fragments were searched again, about three times as hard and from another seed. In rev-vdW-DF2 that found a state over 0.1 eV lower (3% of a mean formation energy) in 6 of them, by at most 0.8 eV. The larger ones among them had had about 50 to 65 starts on PET-MAD, where later ones have 112."], "formation_energy_eV": {"reaction": "Sc(solid) + 10 CH4(g) + 4 H2O(g) → Sc(acac)2* + 17 H2(g)", "rev-vdW-DF2": 4.28, "r²SCAN+rVV10": 5.33, "optB88-vdW": 3.72, "RPBE": 8.87, "range": "5.15 eV, 93% of their mean size (1.61 eV without RPBE)", "signs": "agree"}, "in_rev-vdW-DF2": {"bonded": "Sc to 3 Al and 2 Sc; C to 1 Sc (×2); C to 1 Al and 1 Sc (×2); O to 1 Al and 1 Sc (×2)", "bonds_to_the_slab_Å": {"Sc1–Al(s)": [2.77, 3.38, 3.38], "Sc1–Sc(s)": [3.67, 3.67], "C8–Sc(s)": [2.48], "C10–Al(s)": [2.3], "C10–Sc(s)": [2.44], "O15–Al(s)": [1.88], "O15–Sc(s)": [2.36], "C20–Al(s)": [2.3], "C20–Sc(s)": [2.44], "O21–Al(s)": [1.88], "O21–Sc(s)": [2.36], "C22–Sc(s)": [2.47]}, "own_bonds_Å": {"C2–C6": 1.5, "Sc1–O7": 1.98, "C6–O7": 1.32, "C6–C8": 1.39, "C8–C10": 1.49, "C10–C11": 1.53, "Sc1–O15": 2.27, "C10–O15": 1.48, "C16–C20": 1.53, "Sc1–O21": 2.27, "C20–O21": 1.48, "C20–C22": 1.49, "C22–C24": 1.39, "C24–C25": 1.5, "Sc1–O29": 1.98, "C24–O29": 1.32}, "bader_charge_e": -2.46, "bader_charges_e": {"Sc1": 1.81, "C2": 0.02, "C6": 0.65, "O7": -1.2, "C8": -0.2, "C10": -0.13, "C11": 0.02, "O15": -1.36, "C16": 0.02, "C20": -0.13, "O21": -1.36, "C22": -0.2, "C24": 0.65, "C25": 0.02, "O29": -1.2}, "work_function_eV": {"clean": 4.43, "with_it": 3.93}, "d_band_centre_of_the_bonded_atoms_when_clean_eV": 1.96, "largest_move_of_a_slab_atom_Å": 0.42, "wavenumbers_cm-1": "54 64 65 81 107 107 121 125 149 153 168 173 177 184 188 210 212 241 249 260 262 304 305 354 372 395 397 460 460 482 494 508 509 593 596 673 678 735 735 765 767 894 894 942 946 990 992 997 998 1011 1011 1044 1044 1138 1139 1176 1182 1333 1337 1341 1345 1351 1362 1409 1409 1411 1412 1417 1418 1420 1421 1499 1504 2889 2892 2937 2939 2957 2958 2994 2994 3000 3000 3033 3033 3055 3058", "poses_and_their_eV_above_it_on_the_structures_mesh": [["Sc to 3 Al and 2 Sc; C to 1 Sc (×2); C to 1 Al and 1 Sc (×2); O to 1 Al and 1 Sc (×2)", 0.0], ["Sc to 1 Al and 2 Sc; C to 1 Sc (×2); C to 1 Al and 1 Sc (×2); O to 1 Al and 1 Sc (×2)", 0.02], ["Sc to 3 Al and 1 Sc; C to 1 Sc; C to 1 Al and 1 Sc; O to 1 Al and 1 Sc; O to 1 Sc", 0.04]], "structure_Å": "Sc1 0.00 0.00 2.28; C2 -3.88 1.19 3.63; H3 -3.62 2.18 3.22; H4 -4.94 0.99 3.41; H5 -3.73 1.25 4.72; C6 -2.97 0.14 3.06; O7 -1.69 0.37 3.26; C8 -3.48 -0.98 2.43; H9 -4.56 -1.13 2.52; C10 -2.70 -2.12 1.88; C11 -2.55 -3.27 2.88; H12 -1.97 -4.11 2.47; H13 -2.04 -2.89 3.78; H14 -3.54 -3.64 3.17; O15 -1.37 -1.62 1.47; C16 4.03 -0.99 2.87; H17 4.10 -2.00 2.46; H18 5.05 -0.67 3.16; H19 3.41 -1.01 3.78; C20 3.43 0.01 1.88; O21 2.08 -0.42 1.48; C22 3.34 1.39 2.43; H23 4.29 1.93 2.52; C24 2.25 1.96 3.06; C25 2.31 3.35 3.62; H26 3.27 3.84 3.41; H27 2.16 3.30 4.71; H28 1.50 3.96 3.20; O29 1.09 1.34 3.24; Sc(s) 2.57 1.42 0.08; Sc(s) -2.89 -0.48 0.08; Al(s) 1.92 -1.47 -0.07; Al(s) -0.60 -2.34 -0.08; Al(s) -0.26 0.76 -0.36; Al(s) -3.57 -3.25 0.07; Al(s) 4.81 -0.33 0.07"}, "run_times": ["a search for a fragment's poses with the learned potential PET-MAD (141 atoms): 1,762 s on 16 vCPUs (Intel Xeon).", "relaxations with a learned potential, and not DFT (141 atoms): 31 s on one shared H100.", "rev-vdW-DF2 relaxation of a slab, 5 runs (112 to 141 atoms): 53 to 794 s each on 16 vCPUs (AMD EPYC, Intel Xeon).", "rev-vdW-DF2 single point on a slab, with a search for lower electronic states, 4 runs (112 to 141 atoms): 47 to 405 s each on 16 vCPUs (AMD EPYC).", "r²SCAN+rVV10 single point on a slab, with a search for lower electronic states, 2 runs (112 to 141 atoms): 153 to 377 s each on 16 vCPUs (AMD EPYC).", "optB88-vdW single point on a slab, with a search for lower electronic states, 2 runs (112 to 141 atoms): 37 to 65 s each on 16 vCPUs (AMD EPYC, Intel Xeon).", "RPBE single point on a slab, with a search for lower electronic states, 2 runs (112 to 141 atoms): 33 to 37 s each on 16 vCPUs (AMD EPYC).", "rev-vdW-DF2 force constants of an adsorbate by finite differences in the DFT code, 5 runs (141 atoms): 889 to 3,843 s each on 16 vCPUs (AMD EPYC, Intel Xeon)."]}